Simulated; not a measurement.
{"formula": "LaMg3Sb3", "space_group": "R-3", "property": "Bader charges", "method": {"name": "r²SCAN+rVV10, with Bader's analysis of the density", "program": "our DFT code", "known_error": "In our tests on over 100 crystals, our DFT code's and VASP's mean charges of an element differed by 0.01 e in the median, and by about 0.3 e at most, in perchlorates, where our DFT code's match a calculation with all the electrons."}, "notes": ["A Bader charge is not an oxidation state: in a salt it's usually smaller, and in an alloy it also counts how the atoms share the space.", "Our own script averages the atoms' charges, and gives any maximum of the density on a bond between two like atoms of a non-metal or metalloid to those atoms.", "The values leave out spin–orbit coupling.", "The remaining notes are on the crystal's structure and ground state.", "Without spin–orbit coupling, a narrow gap in r²SCAN+rVV10 of a compound of Sb, Te, Hg or Tl can be too wide as well as too narrow.", "With spin–orbit coupling a gap in r²SCAN+rVV10 is usually too narrow, so it needn't be nearer the real one than the gap without."], "values": {"mean_charges_e": {"La": 1.63, "Mg": 1.55, "Sb": -2.09}, "mean_basin_volumes_Å3": {"La": 24.3, "Mg": 7.8, "Sb": 55.7}}, "structure": {"cell": {"a": 8.122, "c": 22.649}, "sites": [["La", "6c", 0, 0, 0.1662], ["Mg", "18f", 0.0041, 0.3263, 0.6221], ["Sb", "18f", 0.0027, 0.3416, 0.4174]], "relaxed_in": "r²SCAN+rVV10", "starting_structure": "a calculated one from the Alexandria database"}, "ground_state": {"method": "r²SCAN+rVV10", "program": "our DFT code", "energy_above_hull_meV_per_atom": 0, "magnetic_order": "none"}, "run_times": {"this_property": ["Our DFT code, r²SCAN+rVV10 single point with Bader charges (14 atoms, 98 k-points): 16 s on 16 vCPUs (AMD EPYC)."]}}